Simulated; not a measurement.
{"formula": "La2PS", "space_group": "R-3m", "property": "optical response and colour of a metal", "method": {"name": "r²SCAN+rVV10", "program": "dft", "known_error": "In our tests on 21 metals, its reflectance near 633 nm missed the measured one by 4 percentage points in the median, but by 19 to 28 in copper, TiN and AuAl₂, and in an earlier test by 38 in VN."}, "notes": ["The spectrum is that of independent particles, without local fields or spin–orbit coupling. The free electrons' damping isn't calculated, but taken as 0.1 eV. The transitions between bands are smeared by 0.1 eV, and their lifetimes, which would smooth peaks and dips, are left out.", "A reflectance is a flat surface's at normal incidence, and the colour is that of its mirror reflection in daylight. They and ε are means over polarisations. The film is free-standing and has that mean ε, and the sunlight is AM1.5G. The sphere is far smaller than the wavelength, and a value for a range is a mean over photon energy. The dip is the lowest clear local minimum from 390 to 750 nm, and its place is only rough.", "r²SCAN+rVV10 misplaces the f levels of La, so the transitions from or to them are unreliable.", "The lowest plasmon is taken as the first energy at which ε₁ rises through zero with an ε₂ under 2, or under 5 if that zero is sharp. The strongest peak of energy loss can lie far higher."], "structure": {"cell": {"a": 4.217, "c": 20.619}, "sites": [["La", "6c", 0, 0, 0.2517], ["P", "3a", 0, 0, 0], ["S", "3b", 0, 0, 0.5]], "relaxed_in": "r²SCAN+rVV10", "starting_structure": "a calculated one from the Alexandria database"}, "values": {"unscreened_plasma_energy_of_free_electrons_eV": 4.47, "polarisation_of_plasmon_and_onset": "none, as they are those of the mean ε", "lowest_plasmon_eV": 1.58, "interband_onset_eV": null, "width_of_clear_window_above_plasmon_eV": 0.55, "reflectance_percent": {"450 nm": 28, "550 nm": 22, "633 nm": 12, "650 nm": 10}, "permittivity_at_633_nm": {"ε1": 4.2, "ε2": 0.7}, "dip_in_reflectance": {"wavelength_nm": 740, "reflectance_percent": 2}, "interband_ε2": {"0.5 eV": 1.5, "0.75 eV": 0.75, "1 eV": 0.34, "1.25 eV": 0.18, "1.5 eV": 0.17, "2 eV": 0.54, "3 eV": 5.4, "5 eV": 7.1}, "colour_CIELAB": {"L*": 53, "a*": -10, "b*": -12, "C*": 16}, "sunlight_absorbed_by_an_opaque_piece_percent": 55, "daylight_through_a_10_nm_film_percent": 74, "width_of_hyperbolic_range_eV": 0.0, "absorption_of_a_small_sphere_in_water_um2_per_um3": {"400 to 700 nm": 8.7, "700 to 1350 nm": 26}, "mean_interband_ε2_from_800_to_2500_nm": 0.5}, "ground_state": {"method": "r²SCAN+rVV10", "program": "dft", "energy_above_hull_meV_per_atom": 0, "magnetic_order": "none"}, "notes_on_the_results": {"notes": ["The free electrons' plasma energy is 4.47 eV (4.4 across c and 4.5 along c). With the transitions between bands, the lowest plasmon lies at 1.58 eV, where the mean ε₁ rises through zero and ε₂, with the free electrons' part, is 0.68. By axis, the lowest plasmons are: 1.57 eV across c and 1.58 eV along c.", "Up to 8 eV, the mean ε₂ of the transitions between bands has local peaks of 6.0 at 2.8 eV, 8.3 at 4.8 eV, 8.2 at 6.1 eV and 8.5 at 7.2 eV. It is already over 1 at 0.3 eV, the lowest energy that is looked at, so no onset is given. But it falls under 1 higher up. Counting only energies below 5 eV, it stays there longest from 0.66 eV, and that stretch ends at 2.13 eV. It stays under 1 from the plasmon up to 2.13 eV, which is a clear window of 0.55 eV.", "Between 0.5 and 5 eV, a small sphere of it in water absorbs with its most prominent peak at 1.35 eV, where its cross-section for each volume is 149 μm² per μm³ and ε is −3.4 + 0.92i. The sphere's plasmon needs ε₁ near −3.5 and a small ε₂.", "From 7.17 eV to 7.38 eV, ε₁ is negative for one polarisation and positive for another. But to count as hyperbolic it has to be larger in size than ε₂ in both, and no such range is 0.05 eV wide. Within that stretch it comes nearest at 7.29 eV, where ε is −1.3 + 8.4i across c and 1.2 + 8.7i along c."]}, "run_times": {"this_property": ["r²SCAN+rVV10 single point with independent-particle optics (4 atoms, 500 k-points, 71 bands, k·p interpolation between the k-points): 47 s on 4 vCPUs (AMD EPYC)."]}}